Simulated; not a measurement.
{"formula": "ZnBeTe2", "space_group": "Pmc2_1", "property": "band gap", "method": {"name": "HSE06, without phonons or spin–orbit coupling, but for the values that name the coupling", "program": "dft", "known_error": "In our tests on 150 semiconductors to which it gave 1 to 4 eV, HSE06 missed the measured gap by 0.3 eV on average, and was up to about 1 eV too narrow in ionic ones."}, "notes": ["The change that spin–orbit coupling makes to the gap is from HSE06 made self-consistent with it.", "In our tests on 16 gaps under 4 eV, HSE06 with the coupling was 0.2 eV narrower than measured on average, and it can be 1 eV narrower in an ionic crystal.", "Coordinates of k are in the reciprocal axes of the conventional cell."], "values": {"band_gap_eV": 2.44, "gap_type": "indirect", "valence_top_at": "Γ", "conduction_bottom_at": "zone-boundary point k = (0.5, 0.5, 0)", "least_direct_gap_eV": 2.75, "least_direct_gap_at": "Γ", "band_gap_with_spin_orbit_eV": 2.17, "least_direct_gap_with_spin_orbit_eV": 2.46}, "structure": {"cell": {"a": 4.118, "b": 7.172, "c": 6.815}, "sites": [["Zn", "2a", 0, 0.1702, 0], ["Be", "2b", 0.5, 0.3381, 0.4963], ["Te", "2a", 0, 0.1796, 0.385], ["Te", "2b", 0.5, 0.3486, 0.8568]], "relaxed_in": "r²SCAN+rVV10", "starting_structure": "a calculated one from the Alexandria database"}, "ground_state": {"method": "r²SCAN+rVV10", "program": "dft", "energy_above_hull_meV_per_atom": 18, "band_gap_eV": 1.97, "band_gap_with_spin_orbit_eV": 1.73, "magnetic_order": "none"}, "run_times": {"this_property": ["HSE06 single point with band energies (8 atoms, 54 k-points, bands at 2 k-points): 18 s on 16 vCPUs (AMD EPYC).", "HSE06 single point (8 atoms, 24 k-points): 10 s on 16 vCPUs (AMD EPYC).", "HSE06+SOC single point (8 atoms, 24 k-points): 46 s on 16 vCPUs (AMD EPYC).", "Together these used 20 vCPU-minutes."]}}